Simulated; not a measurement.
{"formula": "Cu4P3Se4", "space_group": "P-1", "property": "Bader charges", "method": {"name": "r²SCAN, with Bader's analysis of the density", "program": "our DFT code", "known_error": "In our tests on over 100 crystals, our DFT code's and VASP's mean charges of an element differed by 0.01 e in the median, and by about 0.3 e at most, in perchlorates, where our DFT code's match a calculation with all the electrons."}, "notes": ["Sites are numbered by element in the order of the structure's list, and are given only where an element's atoms differ by 0.05 e or more.", "A Bader charge is not an oxidation state: in a salt it's usually smaller, and in an alloy it also counts how the atoms share the space.", "Our own script averages the atoms' charges, and gives any maximum of the density on a bond between two like atoms of a non-metal or metalloid to those atoms.", "The remaining notes are on the crystal's structure and ground state.", "r²SCAN puts Cu's and Ag's filled d levels too high, so such a compound's gap is typically 0.6 to 1.1 eV too narrow, and can close."], "structure": {"cell": {"a": 6.439, "b": 7.077, "c": 10.609, "alpha": 73.28, "beta": 75.19, "gamma": 77.37}, "sites": [["Cu", "2i", 0.1144, 0.0857, 0.0931], ["Cu", "2i", 0.1472, 0.5102, 0.2572], ["Cu", "2i", 0.295, 0.7882, 0.6907], ["Cu", "2i", 0.3739, 0.1213, 0.2552], ["P", "2i", 0.096, 0.0255, 0.5678], ["P", "2i", 0.1527, 0.3932, 0.9779], ["P", "2i", 0.3328, 0.5604, 0.0466], ["Se", "2i", 0.1943, 0.8424, 0.2917], ["Se", "2i", 0.2315, 0.4522, 0.7527], ["Se", "2i", 0.2904, 0.275, 0.4373], ["Se", "2i", 0.2925, 0.878, 0.9089]], "relaxed_in": "r²SCAN", "starting_structure": "a calculated one from the Materials Cloud three-dimensional crystals database, as copied in the data set Massive Atomic Diversity"}, "values": {"mean_charges_e": {"Cu": 0.37, "P": 0.11, "Se": -0.46}, "charges_of_unlike_sites_e": {"P1": 0.19, "P2": 0.07, "P3": 0.07, "Se1": -0.48, "Se2": -0.43, "Se3": -0.45, "Se4": -0.48}, "mean_basin_volumes_Å3": {"Cu": 14.5, "P": 17.0, "Se": 27.9}}, "ground_state": {"method": "r²SCAN", "program": "our DFT code", "energy_above_hull_meV_per_atom": 7, "magnetic_order": "none"}, "run_times": {"this_property": ["Our DFT code, r²SCAN single point with Bader charges (22 atoms, 90 k-points): 24 s on 16 vCPUs (AMD EPYC)."]}}